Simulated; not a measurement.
{"film": "amorphous Ga–Zn oxide (Ga:Zn = 2:1)", "defect": "one added H", "method": "Plane-wave PAW DFT in VASP 6.6.1, with the potentials In_d, Ga_d_GW, Zn, O and H, at 450 eV, in a periodic amorphous cell of about 72 metal atoms, made self-consistent at the one k-point (¼, ¼, ¼). Each run begins with a rough one in PBEsol, which in a charged cell gives a BRMIX warning, as it starts from neutral atoms. Every run is a single point at a structure that r²SCAN relaxed in our DFT code, in a cell that a learned potential had quenched. A defect's structure is a minimum from a search about one site. It needn't be the lowest there, nor its charge the stable one. The cell has one defect for about 100 O, and a uniform background cancels any charge. Its O are matched to the perfect film's by the least movement, which also names any vacant site, and a distance from the defect is from the nearest of that site and its H. r²SCAN and LAK are meta-GGAs, and HSE06 is a screened hybrid. A shift is a core electron's binding energy, as XPS sees it, less its element's mean in the perfect cell. An initial-state shift has no hole, and is that of the depth of r²SCAN's 1s level, for the metals too. A shift with the hole comes from the cost in total energy of taking an electron from one atom's O 1s, In 3d, Ga 2p or Zn 2p shell and out of the cell, while the valence electrons relax, without spin, and the atoms and the other core electrons are held. That cost less the 1s level's depth is set against its mean over eight O, or two atoms of that metal, drawn at random from the perfect cell, and the difference is added to the initial-state shift. A defect's cell is aligned with the perfect one on the levels of the half of the atoms that lie furthest from the defect. The atoms described are any hydroxyl's O, the nearest metal to any H on metal and, where electrons are trapped, the nearby metal or pair of metals whose spheres gain most s electrons in r²SCAN. Beside an H, those must also match the metals that hold the electrons in our DFT code. If that leaves no O or no metal, the most changed one is added, which is that within 4 Å whose 1s level the defect moves most, up or down. In, Ga and Zn count as bonded to O within 2.65, 2.35 and 2.5 Å, and to H within 2.45, 2.2 and 2.25, and H to O within 1.3.", "film's_making": "The film is modelled by 8 cubic, periodic and stoichiometric cells of 168 atoms, with no surface and no hydrogen of their own. A learned potential cooled each from a melt, at 10 K/ps from 1,900 to 700 K, at no pressure. r²SCAN relaxed the cells to zero pressure, though a cube keeps a shear stress of about 1 GPa, and aged them: it put a vacancy (neutral, and +2) or a proton at each O, or a hydride beside each metal atom, relaxed, undid that and relaxed again, and kept any form that was over 0.04 eV lower with no O–O or metal–metal bond. A wider search can still find lower ones. A sputtered or ALD film isn't made so, and its structure may differ.", "known_errors": "An initial-state shift can have the wrong sign beside a defect: in our first 450 or so defects, r²SCAN's hole added 0.4 to 1.0 eV at a hydroxyl, and took 0.3 to 1.0 eV from a metal with trapped electrons, 0.2 ± 0.1 from a hydride's metal and 0.1 ± 0.2 from an O beside a vacancy. Beside a charged defect that was alone, with no free carriers, the shifts would be roughly 0.2 eV higher for each positive charge and lower for each negative one, which can be 100% of them, and that isn't added. The few drawn atoms leave the zero of the shifts with a hole unsure by about 0.04 eV, or 8% of a shift of 0.5 eV. In five defects' cells, a cutoff of 600 eV or four k-points moved r²SCAN's shifts by at most 0.01 eV, or 2% of their mean size. Between gases, such shifts were within about 5% of those of PySCF with all electrons, though each metal had only two or three gases. No larger cell was tried, and no second code has repeated a film.", "lab_check": "Against hydroxyls' measured O 1s shifts in eight crystalline hydroxides and oxyhydroxides, r²SCAN's were 14% (0.16 eV) off on average, mostly too small, which passes our bar of 25%. LAK's and HSE06's were 12% off. In amorphous InGaZnO₄, ZnGa₂O₄ and ZnAl₂O₄, seven separations of O 1s from a metal's line, less the same in that metal's own oxide, were 92% (0.23 eV) off in r²SCAN, which misses that bar, though the sources themselves scatter by 0.1 to 0.3 eV. The shifts of metal–metal bonds in GaSe and InSe had the right sign and were 33% too small, but are too few for a test. No shift at a vacancy or a hydride was checked.", "series": "XPS shifts: added H atoms in amorphous Ga–Zn oxide (Ga:Zn = 2:1)", "cell": {"name": "cell 8, site 160", "atoms_with_no_defect": "Ga48 Zn24 O96", "side_Å": 12.94, "film's_density_g/cm³": 5.08}, "charge": "−1", "hydrogen_is": "a hydroxyl", "atoms_within_4_Å_of_the_defect_or_described_below,_by_their_numbers_in_this_cell,_xyz_in_Å": "H 168: 0.00 0.00 0.00; O 125: -0.59 -0.05 0.76; Ga 20: 0.02 1.00 2.22; O 101: 1.69 1.52 1.28; O 100: -0.76 -2.47 -0.43; Zn 69: 0.57 -2.46 0.92; O 136: 2.08 -1.18 1.39; O 74: 2.36 0.86 -1.17; Ga 6: 1.49 2.33 -0.43; O 133: -0.21 2.61 -1.06; Ga 15: -2.41 -1.68 -0.35; Ga 46: 3.00 0.13 0.42; Ga 14: -1.74 2.59 0.07; O 160: 1.46 -1.97 -2.20; O 139: -0.84 2.65 1.84; Zn 60: 1.88 -0.20 -2.77; O 90: -2.97 -0.39 -1.56; Ga 19: -0.20 -2.80 -2.11; O 152: 0.22 0.54 -3.47; O 99: -1.39 0.17 3.28; O 159: -2.89 -1.63 1.42; O 167: -0.16 -2.49 2.75; Ga 28: -1.74 -1.58 2.91; Zn 61: 0.10 2.41 -3.02; Zn 59: -3.70 1.37 -0.67", "about_this_form": ["Its H is bonded as at charge +1, and metals nearby trap the two further electrons. Except in Ga-rich films with no In, such forms nearly always lie over their site's form at +1 in HSE06, even with the Fermi level at the conduction edge."], "atoms": [{"line": "O 1s of atom 125", "is": "a hydroxyl's O", "neighbours_(and_how_many_O_each_metal_has)": "Ga at 1.89 Å (5 O); H at 0.963 Å", "from_the_defect_Å": 0.96, "in_the_perfect_film": "Ga at 1.82 Å (4 O), Zn at 1.88 Å (4 O), Zn at 1.95 Å (4 O)", "moved_from_there_Å": 2.7, "initial-state_shift_in_r²SCAN_eV": -0.3, "of_which_the_change_from_the_perfect_film_eV": 0.14, "shift_with_the_hole_eV": {"r²SCAN": 0.22, "LAK": 0.37, "HSE06": 0.19}}, {"line": "Ga 2p of atom 14", "is": "a metal with a share of the trapped electrons", "neighbours": "O at 1.89, 1.90 and 1.99 Å; nearest metal Zn at 2.43 Å", "from_the_defect_Å": 3.12, "in_the_perfect_film": "O at 1.82, 1.82, 1.83 and 1.91 Å; nearest metal Zn at 2.99 Å", "moved_from_there_Å": 0.44, "s_electrons_gained_in_r²SCAN": 0.11, "initial-state_shift_in_r²SCAN_eV": -0.24, "of_which_the_change_from_the_perfect_film_eV": -0.08, "shift_with_the_hole_eV": {"r²SCAN": -0.69, "LAK": -0.7, "HSE06": -0.75}}, {"line": "Zn 2p of atom 59", "is": "a metal with a share of the trapped electrons", "neighbours": "O at 2.10, 2.12 and 2.14 Å; nearest metal Ga at 2.43 Å", "from_the_defect_Å": 4.0, "in_the_perfect_film": "O at 1.88, 2.00, 2.02 and 2.09 Å; nearest metal Ga at 2.72 Å", "moved_from_there_Å": 0.32, "s_electrons_gained_in_r²SCAN": 0.09, "initial-state_shift_in_r²SCAN_eV": 0.65, "of_which_the_change_from_the_perfect_film_eV": 0.5, "shift_with_the_hole_eV": {"r²SCAN": 0.15, "LAK": 0.16, "HSE06": 0.12}}], "other_atoms_within_4_Å": {"columns": "the atom (and its neighbours), its distance from the defect in Å, its initial-state shift in r²SCAN, and the change in that from the perfect film, in eV", "rows": ["Ga 20 (5 O, was 4 O) 2.43 -0.26 -0.42", "O 101 (Ga3Zn, was Ga3) 2.61 -0.24 -0.02", "O 100 (Ga2Zn) 2.62 -0.14 -0.26", "Zn 69 (4 O) 2.69 -0.30 -0.13", "O 136 (Ga2Zn2) 2.76 -0.10 0.08", "O 74 (Ga2Zn) 2.77 -0.24 -0.09", "Ga 6 (4 O, was 5 O) 2.80 -0.07 -0.03", "O 133 (Ga2Zn) 2.83 0.01 -0.25", "Ga 15 (4 O) 2.96 -0.24 -0.08", "Ga 46 (5 O) 3.04 -0.03 -0.01", "O 160 (Ga2Zn) 3.30 -0.16 0.01", "O 139 (Ga3) 3.33 -0.10 -0.34", "Zn 60 (4 O) 3.35 -0.47 -0.01", "O 90 (Ga2Zn) 3.38 0.06 -0.18", "Ga 19 (4 O) 3.51 -0.25 -0.11", "O 152 (GaZn2) 3.52 -0.43 -0.04", "O 99 (Ga2Zn) 3.57 -0.17 -0.33", "O 159 (Ga2Zn) 3.60 0.19 -0.06", "O 167 (GaZn2) 3.71 -0.01 0.06", "Ga 28 (4 O) 3.74 -0.01 -0.15", "Zn 61 (4 O) 3.87 0.17 -0.06"]}, "initial-state_shifts_in_r²SCAN_of_the_cell's_95_O_other_than_a_hydroxyl's": {"mean_change_from_the_perfect_film_of_the_12_within_4_Å_eV": -0.12, "greatest_eV": {"here": 0.86, "at_the_same_sites_in_the_perfect_film": 0.85}, "number_over_+0.8_eV": {"here": 1, "at_the_same_sites_in_the_perfect_film": 1}}, "rough_addition_to_the_shifts_beside_the_defect_if_it_were_alone,_with_no_background_or_free_carriers,_as_a_point_charge_in_the_film's_calculated_static_permittivity_eV": -0.25, "mean_seconds_for_one_hole_on_16_vCPUs,_with_the_last_two_starting_from_r²SCAN's_orbitals": {"the start in PBEsol": 252, "r²SCAN": 296, "LAK": 312, "HSE06": 2487}, "run_times": ["r²SCAN ground state, with core levels and field gradients, in VASP, 2 runs (168 to 169 atoms): 736 to 790 s each on 16 vCPUs (AMD EPYC).", "single points with a core hole in r²SCAN, then LAK, then HSE06, in VASP, 3 runs (169 atoms): 2,650 to 4,280 s each on 16 vCPUs (AMD EPYC, Intel Xeon).", "LAK ground state, with core levels and field gradients, in VASP (169 atoms): 758 s on 16 vCPUs (AMD EPYC).", "HSE06 ground state, with core levels and field gradients, in VASP (169 atoms): 3,098 s on 16 vCPUs (AMD EPYC)."]}